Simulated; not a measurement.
{"fragment": "H", "formula": "H", "covered_by": "CH3*, 9 in the cell, or 8.9 a nm²", "face": "RhAl(110)", "about": "Part of a network of reactions for the thermal atomic layer deposition of RhAl on itself. The slab was cut from the crystal at rev-vdW-DF2's lattice (a = 2.990 Å), and is 6.4 Å thick, with its lowest 50% of atoms held and Al and Rh outermost. In rev-vdW-DF2 it had the lowest surface energy of 8 endings of 5 low-index faces that aren't polar, each in its smallest cell, at chemical potentials midway between those of the film's equilibria with its two neighbouring solids. In rev-vdW-DF2's tests of this slab with Cl, CO and an adatom, a finer k-mesh than the energies' moved an energy of adsorption by up to 0.04 eV (2.3%), a wider cell (where the site was the same) by 0.009 eV (0.5%), and more held layers by 0.06 eV (3.7%), where the percentages are of those energies' mean size.", "method": "Plane-wave PAW DFT in our DFT code. rev-vdW-DF2 made the structures and vibrations, from starts that learned potentials proposed, and r²SCAN+rVV10, optB88-vdW and RPBE are single points on those structures. optB88-vdW is close kin to rev-vdW-DF2, so their agreement shows little. RPBE has no dispersion, so it binds large fragments too weakly, to the slab and to each other. A star marks what is adsorbed. Energies are electronic, with no zero-point energy unless they say so. PET-MAD ran with D3 dispersion. The slab is Al32Rh32, with its lowest 32 atoms held, in a cell of 1.01 nm² by 22.5 Å, with a dipole correction. Its k-mesh is 2×2 shifted for structures and 3×3 for energies, which are extrapolated from a Gaussian smearing of 0.2 eV. Each energy had a search for lower electronic states. rev-vdW-DF2's also tested for a magnet, and the other methods have spin only where it found one. In a bond or a structure the slab's atoms are marked (s) and the layer's (l), and z is from the slab's highest atom under the layer alone. Atoms count as bonded within 1.22 times the sum of their covalent radii plus 0.1 Å, and hollows of different stacking aren't told apart. Wavenumbers are with the slab held still, so by the reduced mass the stretch of a bond to one of its atoms is too low, by up to about half where that atom is much the lighter. The layer is held still too, so the stretch of a heavy atom's bond to one of its light atoms can be several times too low. The layer's copies are spectators, and whatever the equation names is added to them. Every structure has that same count, which stay whole on the slab but are arranged anew, and its energy is taken against the layer alone, as its own search arranged it, which needn't be the lowest way. What is added can squeeze the spectators into the rest of a small cell, which can cost more than on a wide face at this coverage. Only a metal atom that is added, bare or in a complex, may bond to spectators, and not if one of its ligands is their like. Any other bond to one counts as another species, and so as another step. Whether such a layer would form, or last at a process's temperature, isn't tested here.", "the_layer_alone_in_rev-vdW-DF2": {"copies_by_their_bonds": {"C to 1 Rh": 5, "C to 1 Al and 1 Rh": 3, "C to 1 Al and 1 Rh; H to 1 Al": 1}}, "known_errors": ["Against 9 binding energies of H, O and small molecules on Ru, Rh and Ir, derived from measurements, the mean absolute error was 0.33 eV (29% of the mean size) in rev-vdW-DF2, 0.49 (43%) in r²SCAN+rVV10, 0.33 (29%) in optB88-vdW and 0.29 (25%) in RPBE. In rev-vdW-DF2, all of them were too strong. RPBE's error is mostly that of NH₃ and two alkanes, which it binds too weakly or not at all. In rev-vdW-DF2, 7 differences between them of over 0.2 eV (0.61 on average) were 25% off, and 100% had the right sign. So rev-vdW-DF2 missed our pass mark (0.2 eV and 25%, with differences under 50% off and 85% right in sign). Trends between faces are barely tested. No measured case had a halogen, a precursor or a large ligand, or was on Mo or a compound.", "That check is of clean faces. Among spectators only two values were checked, water's binding among O on Ru and CO's barrier to burning among O on Rh (with 0.44 of a layer, against the measured 0.5), and the mean absolute error was 0.18 eV (20% of the mean size) in rev-vdW-DF2, 0.33 (37%) in r²SCAN+rVV10, 0.18 (21%) in optB88-vdW and 0.27 (30%) in RPBE. These are too few for a pass.", "A lower arrangement may exist. A fragment that is no step's reactant has seldom had such a start.", "Of 161 random states and tops on covered faces, a search twice as long from another seed found one lower by over 0.1 eV for 29 (18%), by 1.12 eV at most, and only a higher one for 25. It found one for 1 of the 2 that had none.", "In 14 random cases with no spin in the narrower cells, VASP's r²SCAN+rVV10 gave the saddles' heights over their two ends within 0.008 eV of this program's on average (1.0% of their mean size), and 0.04 eV at worst."], "search": "The learned potential PET-MAD relaxed 72 starts, and then 32 changes to the lowest. Some were set aside, as a spectator rose out of contact with the slab (11 starts); a spectator broke up (6 starts). Another learned potential relaxed the lowest again. DFT relaxed 5 of the proposed structures.", "reaction": "0.5 H2(g) → H*", "its_energy_eV": {"covered": {"rev-vdW-DF2": -0.12, "r²SCAN+rVV10": -0.26, "optB88-vdW": -0.05, "RPBE": 0.03, "range": "0.29 eV, 252% of their mean size (0.21 eV without RPBE)", "signs": "too near zero to tell"}, "clean": {"rev-vdW-DF2": -0.49, "r²SCAN+rVV10": -0.6, "optB88-vdW": -0.43, "RPBE": -0.37}}, "rise_from_the_clean_face_eV": {"rev-vdW-DF2": 0.38, "r²SCAN+rVV10": 0.34, "optB88-vdW": 0.38, "RPBE": 0.39, "range": "0.05 eV, 13% of their mean size (0.04 eV without RPBE)", "signs": "agree"}, "in_rev-vdW-DF2": {"bonded": "H to 1 Al and 2 Rh", "bonded_on_the_clean_face": "H to 1 Al and 2 Rh", "bonds_to_the_slab_Å": {"H1–Rh(s)": [1.73, 1.75], "H1–Al(s)": [1.92]}, "bader_charge_e": -0.3, "work_function_eV": {"the_layer_alone": 4.3, "with_it": 4.23}, "wavenumbers_cm-1": "736 1148 1390", "to_the_nearest_spectators_Å": ["H1–H(l) 2.14", "H1–C(l) 2.29", "H1–C(l) 2.38"], "structure_Å": "H1 0.00 0.00 0.60; Al(s) -1.46 0.99 -0.16; Rh(s) -0.60 -1.51 -0.05; Rh(s) 1.29 0.91 -0.12; H(l) -1.27 1.12 1.91; C(l) -0.78 -1.53 2.12; C(l) 1.75 0.78 2.01"}, "run_times": ["a search for a fragment's layers with the learned potential PET-MAD (120 atoms): 3,419 s on 16 vCPUs (AMD EPYC).", "anneals by molecular dynamics, and relaxations with a learned potential, and not DFT (100 atoms): 86 s on one shared H100.", "relaxations with a learned potential, and not DFT, 2 runs (100 to 101 atoms): 2 s each on one shared H100.", "rev-vdW-DF2 relaxation of a slab in our DFT code, 10 runs (100 to 101 atoms): 52 to 180 s each on 16 vCPUs (AMD EPYC, Intel Xeon).", "rev-vdW-DF2 single point on a slab in our DFT code, with a search for lower electronic states, 4 runs (100 to 101 atoms): 35 to 503 s each on 16 vCPUs (AMD EPYC, Intel Xeon).", "a search for a fragment's poses with the learned potential PET-MAD (65 atoms): 48 s on 16 vCPUs (Intel Xeon).", "a search for a fragment's poses among spectators with the learned potential PET-MAD (101 atoms): 504 s on 16 vCPUs (Intel Xeon).", "r²SCAN+rVV10 single point on a slab in our DFT code, with a search for lower electronic states, 2 runs (100 to 101 atoms): 128 to 166 s each on 16 vCPUs (AMD EPYC, Intel Xeon).", "optB88-vdW single point on a slab in our DFT code, with a search for lower electronic states, 2 runs (100 to 101 atoms): 53 s each on 16 vCPUs (AMD EPYC, Intel Xeon).", "RPBE single point on a slab in our DFT code, with a search for lower electronic states, 2 runs (100 to 101 atoms): 34 to 48 s each on 16 vCPUs (AMD EPYC, Intel Xeon).", "rev-vdW-DF2 force constants of an adsorbate by finite differences in our DFT code (101 atoms): 88 s on 16 vCPUs (Intel Xeon)."]}